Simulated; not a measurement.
{"formula": "FeSi4As4", "space_group": "P1", "property": "orbital make-up of the electronic states", "method": {"name": "r²SCAN, with Löwdin's projections of the states", "program": "our DFT code", "known_error": "In our tests on 61 crystals, our DFT code and VASP agreed within 0.05 eV on a centre and 1 point on a share nine times in ten, but another choice of orbitals often changes a share by 10 to 60% of itself, and typically moves a centre by 0.1 eV, or by 0.3 for an early metal's d and 0.7 for a metal's p."}, "notes": ["Our DFT code projects the states on free atoms' orbitals, made orthogonal by Löwdin's method, and our own script averages over energy, so counts and shares are approximate.", "A shell's centre is the mean energy of the middle 80% of its filled states, over all its element's atoms, and its marks are the means around their 10% and 90% points. Its count includes its share of the bonds, so a formally empty shell has one too.", "Energies are from the valence-band top, and states are counted down to −12 eV, or −17 for Si 3p, As 4s and As 4p. A shell may have gaps between its marks, so its centre is a mean and needn't be a level. Weight in a distant band can pull a mark far out, and the centre too.", "The shares of the highest filled and the lowest empty state are means over any states that are degenerate with them. Those within 0.3 eV can differ, since a flatter band nearby can outweigh that state.", "The rest of the states lies in shells that aren't named, such as most elements' outer s, or in no orbital, as between the atoms. Most metals' empty p shells aren't projected on, so their neighbours' counts and shares take in part of that weight.", "The remaining notes are on the crystal's structure and ground state.", "r²SCAN puts the magnetic metals Cr, Fe and Co too low in energy beside many of their compounds, so one that has been made can seem unstable, most of all where that element is among its competing phases.", "The gap in r²SCAN is typically 20 to 30% too narrow, by our tests."], "values": {"filled_shells": {"Fe 3d": {"electrons_per_atom": 7.1, "centre_eV": -1.13, "lower_mark_eV": -3.1, "upper_mark_eV": -0.2}, "Si 3p": {"electrons_per_atom": 2.5, "centre_eV": null, "lower_mark_eV": null, "upper_mark_eV": -1.1}, "As 4s": {"electrons_per_atom": 1.6, "centre_eV": -11.07, "lower_mark_eV": -13.4, "upper_mark_eV": -4.9}, "As 4p": {"electrons_per_atom": 3.5, "centre_eV": -3.64, "lower_mark_eV": -7.9, "upper_mark_eV": -1.0}}, "shares_within_0.3_eV_of_the_valence_band_top_percent": {"Fe 3d": 67, "As 4p": 19, "Si 3p": 9, "As 4s": 1, "the rest": 4}, "shares_within_0.3_eV_of_the_conduction_band_bottom_percent": {"Fe 3d": 41, "Si 3p": 21, "As 4p": 11, "As 4s": 10, "the rest": 17}, "shares_of_the_highest_filled_state_percent": {"Fe 3d": 76, "As 4p": 17, "Si 3p": 4, "the rest": 4}, "shares_of_the_lowest_empty_state_percent": {"Fe 3d": 44, "Si 3p": 23, "As 4s": 10, "As 4p": 7, "the rest": 16}}, "structure": {"cell": {"a": 5.073, "b": 5.781, "c": 6.3, "alpha": 85.16, "beta": 68.42, "gamma": 70.17}, "sites": [["Fe", "1a", 0, 0, 0], ["Si", "1a", 0.2402, 0.3536, 0.4351], ["Si", "1a", 0.3345, 0.6206, 0.8926], ["Si", "1a", 0.6936, 0.7943, 0.2132], ["Si", "1a", 0.8551, 0.98, 0.7082], ["As", "1a", 0.1617, 0.0223, 0.3142], ["As", "1a", 0.3335, 0.2321, 0.7744], ["As", "1a", 0.6372, 0.4163, 0.1194], ["As", "1a", 0.7621, 0.6573, 0.5694]], "relaxed_in": "r²SCAN", "starting_structure": "a calculated one from the Alexandria database"}, "ground_state": {"method": "r²SCAN", "program": "our DFT code", "energy_above_hull_meV_per_atom": 82, "magnetic_order": "none"}, "notes_on_the_results": {"notes": ["Part of Si 3p lies far down, among the s bands, which pull its lower mark down to −11.2 eV, and can pull its centre too, which comes out at −4.09 eV, so neither is given as a value."]}, "run_times": {"this_property": ["Our DFT code, r²SCAN single point with density of states (9 atoms, 150 k-points, 1,300-point k-mesh for the density of states): 52 s on 16 vCPUs (AMD EPYC)."]}}